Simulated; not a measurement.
{"formula": "RbLuCuSe3", "space_group": "Cmcm", "property": "relaxed structure and formation energy", "method": {"name": "r²SCAN+rVV10", "program": "dft"}, "notes": ["A learned potential took the relaxation's first steps, and DFT finished it. No distortion of lower symmetry was looked for, except any that an order of spins or orbitals brings, so the crystal may be unstable against one.", "The hull is built from a list of measured and predicted phases of these elements, in the same method. Most of those were relaxed by a learned potential and then loosely by DFT, which in a few left the potential's cell as it was.", "In our tests the cohesive energies of 22 transition metals missed by 0.4 eV per atom on average, and a compound carries its elements' errors in proportion.", "The states at the Fermi level are averaged over about 0.1 eV.", "A label such as Se1 counts that element's sites, in the structure's order.", "The formation energy is relative to bcc Rb, hcp Lu (ferromagnetic in r²SCAN+rVV10, unlike the real metal; the moments lower that metal by about 25 meV per Lu atom), fcc Cu and trigonal Se.", "Our list of phases has no other structure of this formula, so none was compared."], "values": {"formation_energy_eV_per_atom": -1.346, "energy_above_hull_meV_per_atom": 30, "cohesive_energy_eV_per_atom": 4.29, "band_gap_eV": 0.0, "states_at_fermi_level_per_eV_per_atom": 0.72, "unenhanced_sommerfeld_coefficient_mJ_per_K2_per_mol_of_atoms": 1.7, "density_g_per_cm3": 5.97, "volume_Å3_per_atom": 26.0, "magnetic_order": "none", "dimensions_of_bonding": 3, "is_polar": false, "nearest_neighbours_Å": {"Cu–Se": 2.4, "Lu–Se": 2.77, "Rb–Se": 3.41}, "neighbours": {"Rb": "8 Se (2 at 3.41, 4 at 3.45 and 2 at 3.71 Å)", "Lu": "6 Se (2 at 2.77 and 4 at 2.78 Å) [LuSe₆ octahedron]", "Cu": "4 Se (2 at 2.40 and 2 at 2.45 Å) [CuSe₄ tetrahedron, angles 107 to 114°]", "Se1": "2 Cu at 2.45 Å (107° apart), 2 Lu at 2.77 Å and 2 Rb at 3.41 Å", "Se2": "1 Cu at 2.40 Å, 2 Lu at 2.78 Å and 3 Rb (2 at 3.45 and 1 at 3.71 Å)"}, "shortest_distances_of_other_pairs_Å": {"Lu–Cu": 3.33, "Rb–Cu": 3.86, "Rb–Rb": 3.93, "Lu–Lu": 3.93, "Cu–Cu": 3.93}, "lowest_mixture_of_other_formulas": [{"formula": "RbLuSe2", "space_group": "R-3m", "share_of_atoms": 0.667, "formation_energy_eV_per_atom": -1.97, "structure_is_from": "the Materials Project"}, {"formula": "CuSe", "space_group": "P-3m1", "share_of_atoms": 0.333, "formation_energy_eV_per_atom": -0.189, "structure_is_from": "our own calculations"}], "energy_above_that_mixture_meV_per_atom": 30}, "structure": {"cell": {"a": 3.929, "b": 15.126, "c": 10.499}, "sites": [["Rb", "4c", 0, 0.2565, 0.25], ["Lu", "4a", 0, 0, 0], ["Cu", "4c", 0, 0.5369, 0.25], ["Se", "4c", 0, 0.9406, 0.25], ["Se", "8f", 0, 0.3762, 0.5586]], "relaxed_in": "r²SCAN+rVV10", "before_relaxation": {"source": "a calculated one from the Open Quantum Materials Database", "space_group": "Cmcm", "cell": {"a": 3.978, "b": 15.595, "c": 10.555}, "sites": [["Rb", "4c", 0, 0.2541, 0.25], ["Lu", "4a", 0, 0, 0], ["Cu", "4c", 0, 0.5335, 0.25], ["Se", "4c", 0, 0.9387, 0.25], ["Se", "8f", 0, 0.3798, 0.5597]]}}, "notes_on_the_results": {"notes": ["Through its 6 Se, Lu shares edges with 2 Lu and 4 Cu, and corners with 2 Lu (Lu–Se–Lu 142°). Through its 4 Se, Cu shares edges with 4 Lu, and corners with 2 Cu (Cu–Se–Cu 107°). That count leaves out Rb.", "No lower state came from starting with parallel or opposed spins."], "on_the_method": {"known_error": "On compounds with a large volume per atom in our tests, it missed measured formation enthalpies by 0.06 eV per atom and volumes by 1.7% on average. Its competing phases and elements may have used any of our builds. Put on one zero, their energies agreed within 0.13 meV per atom in nine of ten, but about one magnetic run in fifty ended in another state."}}, "run_times": {"relaxation_and_ground_state": ["The learned potential PET-MAD, first guess at the structure, which DFT may not use (12 atoms): 9 s on 4 vCPUs (AMD EPYC).", "r²SCAN+rVV10 single point, 3 runs (12 atoms): from 20 s (120 k-points, light settings) to 34 s (48 k-points, spin-polarised) on 4 vCPUs (Intel Xeon), summing to 77 s.", "r²SCAN+rVV10 single point, 9 runs: from 10 s (12 atoms, 120 k-points, spin-polarised, light settings) to 43 s (24 atoms, 72 k-points, spin-polarised, light settings) on 16 vCPUs (Intel Xeon), summing to 3.1 min.", "r²SCAN+rVV10 relaxation (12 atoms, 120 k-points, 6 steps): 15 s on 16 vCPUs (Intel Xeon).", "r²SCAN+rVV10 single point with band energies (12 atoms, 144 k-points, bands at 160 k-points): 31 s on 16 vCPUs (Intel Xeon).", "Together these used 68 vCPU-minutes."]}}